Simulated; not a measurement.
{"formula": "Cd3TeS2", "space_group": "Fdd2", "property": "band gap under pressure", "method": {"name": "r²SCAN+rVV10, from cells of slightly less and more volume with the shape and atoms relaxed, at 0 K", "program": "dft", "known_error": "In our tests of r²SCAN on nine mostly stiff crystals without moments, the gap's dE/d ln V was on average 1.0 eV from the measured one and its dE/dP 7 meV per GPa, though a soft crystal's error per GPa can be many times that."}, "notes": ["The slopes leave out spin–orbit coupling, which can change them.", "The remaining notes are on the crystal's structure and ground state.", "Without spin–orbit coupling, a narrow gap in r²SCAN+rVV10 of a compound of Sb, Te, Hg or Tl can be too wide as well as too narrow."], "values": {"gap_slope_with_pressure_meV_per_GPa": 46.0, "gap_slope_with_log_volume_eV": -2.52, "least_direct_gap_slope_with_log_volume_eV": -2.52, "hydrostatic_bulk_modulus_GPa": 54.7}, "structure": {"cell": {"a": 8.579, "b": 25.74, "c": 12.114}, "sites": [["Cd", "16b", 0.0005, 0.2406, 0], ["Cd", "16b", 0.0184, 0.4186, 0.5164], ["Cd", "16b", 0.0182, 0.0783, 0.511], ["Te", "16b", 0.0017, 0.3295, 0.1331], ["S", "8a", 0, 0, 0.1355], ["S", "8a", 0, 0, 0.6361], ["S", "16b", 0.0006, 0.164, 0.1334]], "relaxed_in": "r²SCAN+rVV10", "starting_structure": "a calculated one from the Alexandria database"}, "ground_state": {"method": "r²SCAN+rVV10", "program": "dft", "energy_above_hull_meV_per_atom": 23, "band_gap_eV": 1.18, "band_gap_with_spin_orbit_eV": 1.08, "magnetic_order": "none"}, "notes_on_the_results": {"notes": ["With 2% less and more volume (steps of 0.02 in ln V), and the shape and atoms relaxed, the pressure changes by +1.14 and −1.05 GPa, which is a bulk modulus of 54.7 GPa. Each 1% of volume changes a by 0.35%, b by 0.34% and c by 0.32%.", "The r²SCAN+rVV10 gap changes by +50 meV when squeezed and by −50 meV when stretched, so dE/d ln V is −2.52 eV and dE/dP is 46.0 meV per GPa.", "The gap stays direct, so the least direct gap has nearly the same slope."]}, "run_times": {"this_property": ["r²SCAN+rVV10 relaxation in a fixed cell, 6 runs (24 atoms, 75 k-points): from 26 s (1 step) to 85 s (4 steps) on 16 vCPUs, summing to 5.8 min.", "r²SCAN+rVV10 single point with band energies, 3 runs (24 atoms, 15 k-points, bands at 17 k-points): 20 to 24 s each on 16 vCPUs (AMD EPYC), summing to 65 s.", "Together these used 1.8 vCPU-hours."]}}